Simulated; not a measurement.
{"series": "A film of wurtzite AlN (0001), 12 cation planes thick, at the polar bulk's lattice, between two like electrodes", "what_changes": "both electrodes", "about": "These values are gathered from the members' own records, and the series may have further members that aren't given here. A pair of members is compared in the methods that have both. The methods disagree on it if two put it in opposite orders, each by more than any stated margin, and it's otherwise too close to tell if one is within that margin. Signs are counted likewise. A percentage is null where the mean size is within the margin. Agreement between methods doesn't show that they're right.", "quantities": [{"quantity": "the electron barrier at the top electrode, with the polarisation pointing towards it, with HSE06's band edges, in eV", "methods_and_checks": ["Each is a shorted, periodic stack at 0 K, relaxed in r²SCAN+rVV10 in VASP from one domain, with interfaces that the learned potential PET-MAD proposed. The other methods are single points on that structure. The electrodes are strained onto the film, by amounts and in cells that can differ between members. An alloy is one ordered arrangement. A stack with an electrode of pure Fe, Co or Ni has collinear spin, and any other has no spin, even if it's magnetic. A barrier is the distance from the Fermi level to the film's band edge, extrapolated to its outermost cations along the straight line of the electrostatic potential at its middle's atoms, whose slope is the field. In a polar (001) fluorite that line is fitted with a tail from each face, which falls to 31% a plane, so its field is the one that the middle would have without the faces' distortions. The values with HSE06's edges are r²SCAN+rVV10's, moved by HSE06's shift of the edge in the film's bulk, so for one bulk their changes are r²SCAN+rVV10's own. These ideal interfaces miss our marks against measured ones, which are rough, oxidised and full of defects. Our 52 barriers with HSE06's edges are a mean of 0.6 eV (28%) off, counting three that we couldn't calculate as wholly wrong, and their changes between electrodes 0.47 eV (94%), with 71% of signs right. In GaN the Fermi level always came out too near the valence band, by up to 1.2 eV. In our own tests, HSE06 in the whole stack differed from its edges alone by a mean of 0.15 eV, and by up to 0.7 (25%). An electrode twice as thick moved two stacks' barriers by up to 0.07 eV (3%), and Quantum ESPRESSO matched VASP's PBEsol barriers to a mean of 0.01 eV (under 1%). Faces of nearly the same energy can have very different barriers, and the search can miss a lower one. Between HfO₂, Hf₀.₅Zr₀.₅O₂ and ZrO₂ on one electrode, beyond the usual shift between those films, 30% of the barriers differed by over 0.25 eV (14% of their mean), and the worst by 2.5 eV, which can reverse the change on switching. So such a difference may come from the face that was found, and not from the film or electrode."], "members": [{"member": "Al(111)", "note": "Its cell has 58 Å², with an electrode strained by up to 3%. It has doubts on a distorted electrode.", "HSE06's edges on r²SCAN+rVV10's line-up": 2.44}, {"member": "Mo(110)", "note": "Its cell has 42 Å², with an electrode strained by up to 1%. It has doubts on the k-mesh.", "HSE06's edges on r²SCAN+rVV10's line-up": 3.02}, {"member": "Pt(111)", "note": "Its cell has 25 Å², with an electrode strained by up to 3%. It has doubts on a distorted electrode.", "HSE06's edges on r²SCAN+rVV10's line-up": 3.51}, {"member": "Ru(0001)", "note": "Its cell has 25 Å², with an electrode strained by up to 1%. It has doubts on the k-mesh.", "HSE06's edges on r²SCAN+rVV10's line-up": 3.3}, {"member": "Ti-ended TiN(111)", "note": "Its cell has 8 Å², with an electrode strained by up to 4%. The film is reconstructed at the face that the polarisation points towards, which can move a barrier by several tenths of an eV. It has doubts on spin.", "HSE06's edges on r²SCAN+rVV10's line-up": 2.58}, {"member": "W(110)", "note": "Its cell has 42 Å², with an electrode strained by up to 2%. It has doubts on the k-mesh.", "HSE06's edges on r²SCAN+rVV10's line-up": 3.06}]}, {"quantity": "the electron barrier at the top electrode, with the polarisation pointing towards it, in eV", "methods_and_checks": ["Each is a shorted, periodic stack at 0 K, relaxed in r²SCAN+rVV10 in VASP from one domain, with interfaces that the learned potential PET-MAD proposed. The other methods are single points on that structure. The electrodes are strained onto the film, by amounts and in cells that can differ between members. An alloy is one ordered arrangement. A stack with an electrode of pure Fe, Co or Ni has collinear spin, and any other has no spin, even if it's magnetic. A barrier is the distance from the Fermi level to the film's band edge, extrapolated to its outermost cations along the straight line of the electrostatic potential at its middle's atoms, whose slope is the field. In a polar (001) fluorite that line is fitted with a tail from each face, which falls to 31% a plane, so its field is the one that the middle would have without the faces' distortions. These ideal interfaces miss our marks against measured ones, which are rough, oxidised and full of defects. Our 52 barriers with HSE06's edges are a mean of 0.6 eV (28%) off, counting three that we couldn't calculate as wholly wrong, and their changes between electrodes 0.47 eV (94%), with 71% of signs right. In GaN the Fermi level always came out too near the valence band, by up to 1.2 eV. In our own tests, HSE06 in the whole stack differed from its edges alone by a mean of 0.15 eV, and by up to 0.7 (25%). An electrode twice as thick moved two stacks' barriers by up to 0.07 eV (3%), and Quantum ESPRESSO matched VASP's PBEsol barriers to a mean of 0.01 eV (under 1%). Faces of nearly the same energy can have very different barriers, and the search can miss a lower one. Between HfO₂, Hf₀.₅Zr₀.₅O₂ and ZrO₂ on one electrode, beyond the usual shift between those films, 30% of the barriers differed by over 0.25 eV (14% of their mean), and the worst by 2.5 eV, which can reverse the change on switching. So such a difference may come from the face that was found, and not from the film or electrode."], "members": [{"member": "Al(111)", "note": "Its cell has 58 Å², with an electrode strained by up to 3%. It has doubts on a distorted electrode.", "r²SCAN+rVV10": 2.35, "PBEsol": 1.9, "LDA": 1.97, "RPBE": 2.0, "TASK": 3.13}, {"member": "Mo(110)", "note": "Its cell has 42 Å², with an electrode strained by up to 1%. It has doubts on the k-mesh.", "r²SCAN+rVV10": 2.93, "PBEsol": 2.45, "LDA": 2.54, "RPBE": 2.54, "TASK": 3.72}, {"member": "Pt(111)", "note": "Its cell has 25 Å², with an electrode strained by up to 3%. It has doubts on a distorted electrode.", "r²SCAN+rVV10": 3.42, "PBEsol": 2.91, "LDA": 2.99, "RPBE": 2.98, "TASK": 4.33}, {"member": "Ru(0001)", "note": "Its cell has 25 Å², with an electrode strained by up to 1%. It has doubts on the k-mesh.", "r²SCAN+rVV10": 3.2, "PBEsol": 2.72, "LDA": 2.8, "RPBE": 2.8, "TASK": 4.03}, {"member": "Ti-ended TiN(111)", "note": "Its cell has 8 Å², with an electrode strained by up to 4%. The film is reconstructed at the face that the polarisation points towards, which can move a barrier by several tenths of an eV. It has doubts on spin.", "r²SCAN+rVV10": 2.49, "PBEsol": 2.08, "LDA": 2.19, "RPBE": 2.17, "TASK": 3.25}, {"member": "W(110)", "note": "Its cell has 42 Å², with an electrode strained by up to 2%. It has doubts on the k-mesh.", "r²SCAN+rVV10": 2.97, "PBEsol": 2.48, "LDA": 2.57, "RPBE": 2.58, "TASK": 3.75}], "agreement": {"margin": 0.05, "all methods": {"on_each_member's_sign": {"agree": 6, "disagree": 0}, "on_each_pair's_order": {"agree": 14, "disagree": 0, "too_close_to_tell": 1}}, "PBEsol against r²SCAN+rVV10": {"on_each_member's_sign": {"agree": 6, "disagree": 0}, "on_each_pair's_order": {"agree": 14, "disagree": 0, "too_close_to_tell": 1}, "mean_difference": -0.47, "mean_absolute_difference_as_percent_of_the_mean_size": 16.2, "mean_absolute_difference_in_changes_between_members_as_percent_of_their_mean_size": 8.2}, "LDA against r²SCAN+rVV10": {"on_each_member's_sign": {"agree": 6, "disagree": 0}, "on_each_pair's_order": {"agree": 14, "disagree": 0, "too_close_to_tell": 1}, "mean_difference": -0.383, "mean_absolute_difference_as_percent_of_the_mean_size": 13.2, "mean_absolute_difference_in_changes_between_members_as_percent_of_their_mean_size": 9.6}, "RPBE against r²SCAN+rVV10": {"on_each_member's_sign": {"agree": 6, "disagree": 0}, "on_each_pair's_order": {"agree": 14, "disagree": 0, "too_close_to_tell": 1}, "mean_difference": -0.382, "mean_absolute_difference_as_percent_of_the_mean_size": 13.2, "mean_absolute_difference_in_changes_between_members_as_percent_of_their_mean_size": 10.0}, "TASK against r²SCAN+rVV10": {"on_each_member's_sign": {"agree": 6, "disagree": 0}, "on_each_pair's_order": {"agree": 14, "disagree": 0, "too_close_to_tell": 1}, "mean_difference": 0.808, "mean_absolute_difference_as_percent_of_the_mean_size": 27.9, "mean_absolute_difference_in_changes_between_members_as_percent_of_their_mean_size": 12.1}}}, {"quantity": "the electron barrier at the top electrode, with the polarisation pointing away from it, with HSE06's band edges, in eV", "methods_and_checks": ["Each is a shorted, periodic stack at 0 K, relaxed in r²SCAN+rVV10 in VASP from one domain, with interfaces that the learned potential PET-MAD proposed. The other methods are single points on that structure. The electrodes are strained onto the film, by amounts and in cells that can differ between members. An alloy is one ordered arrangement. A stack with an electrode of pure Fe, Co or Ni has collinear spin, and any other has no spin, even if it's magnetic. A barrier is the distance from the Fermi level to the film's band edge, extrapolated to its outermost cations along the straight line of the electrostatic potential at its middle's atoms, whose slope is the field. In a polar (001) fluorite that line is fitted with a tail from each face, which falls to 31% a plane, so its field is the one that the middle would have without the faces' distortions. The values with HSE06's edges are r²SCAN+rVV10's, moved by HSE06's shift of the edge in the film's bulk, so for one bulk their changes are r²SCAN+rVV10's own. These ideal interfaces miss our marks against measured ones, which are rough, oxidised and full of defects. Our 52 barriers with HSE06's edges are a mean of 0.6 eV (28%) off, counting three that we couldn't calculate as wholly wrong, and their changes between electrodes 0.47 eV (94%), with 71% of signs right. In GaN the Fermi level always came out too near the valence band, by up to 1.2 eV. In our own tests, HSE06 in the whole stack differed from its edges alone by a mean of 0.15 eV, and by up to 0.7 (25%). An electrode twice as thick moved two stacks' barriers by up to 0.07 eV (3%), and Quantum ESPRESSO matched VASP's PBEsol barriers to a mean of 0.01 eV (under 1%). Faces of nearly the same energy can have very different barriers, and the search can miss a lower one. Between HfO₂, Hf₀.₅Zr₀.₅O₂ and ZrO₂ on one electrode, beyond the usual shift between those films, 30% of the barriers differed by over 0.25 eV (14% of their mean), and the worst by 2.5 eV, which can reverse the change on switching. So such a difference may come from the face that was found, and not from the film or electrode."], "members": [{"member": "Al(111)", "note": "Its cell has 58 Å², with an electrode strained by up to 3%. It has doubts on a distorted electrode.", "HSE06's edges on r²SCAN+rVV10's line-up": 2.33}, {"member": "Mo(110)", "note": "Its cell has 42 Å², with an electrode strained by up to 1%. It has doubts on the k-mesh.", "HSE06's edges on r²SCAN+rVV10's line-up": 2.37}, {"member": "Pt(111)", "note": "Its cell has 25 Å², with an electrode strained by up to 3%. It has doubts on a distorted electrode.", "HSE06's edges on r²SCAN+rVV10's line-up": 3.57}, {"member": "Ru(0001)", "note": "Its cell has 25 Å², with an electrode strained by up to 1%. It has doubts on the k-mesh.", "HSE06's edges on r²SCAN+rVV10's line-up": 3.13}, {"member": "Ti-ended TiN(111)", "note": "Its cell has 8 Å², with an electrode strained by up to 4%. The film is reconstructed at the face that the polarisation points towards, which can move a barrier by several tenths of an eV. It has doubts on spin.", "HSE06's edges on r²SCAN+rVV10's line-up": 2.21}, {"member": "W(110)", "note": "Its cell has 42 Å², with an electrode strained by up to 2%. It has doubts on the k-mesh.", "HSE06's edges on r²SCAN+rVV10's line-up": 2.18}]}, {"quantity": "the electron barrier at the top electrode, with the polarisation pointing away from it, in eV", "methods_and_checks": ["Each is a shorted, periodic stack at 0 K, relaxed in r²SCAN+rVV10 in VASP from one domain, with interfaces that the learned potential PET-MAD proposed. The other methods are single points on that structure. The electrodes are strained onto the film, by amounts and in cells that can differ between members. An alloy is one ordered arrangement. A stack with an electrode of pure Fe, Co or Ni has collinear spin, and any other has no spin, even if it's magnetic. A barrier is the distance from the Fermi level to the film's band edge, extrapolated to its outermost cations along the straight line of the electrostatic potential at its middle's atoms, whose slope is the field. In a polar (001) fluorite that line is fitted with a tail from each face, which falls to 31% a plane, so its field is the one that the middle would have without the faces' distortions. These ideal interfaces miss our marks against measured ones, which are rough, oxidised and full of defects. Our 52 barriers with HSE06's edges are a mean of 0.6 eV (28%) off, counting three that we couldn't calculate as wholly wrong, and their changes between electrodes 0.47 eV (94%), with 71% of signs right. In GaN the Fermi level always came out too near the valence band, by up to 1.2 eV. In our own tests, HSE06 in the whole stack differed from its edges alone by a mean of 0.15 eV, and by up to 0.7 (25%). An electrode twice as thick moved two stacks' barriers by up to 0.07 eV (3%), and Quantum ESPRESSO matched VASP's PBEsol barriers to a mean of 0.01 eV (under 1%). Faces of nearly the same energy can have very different barriers, and the search can miss a lower one. Between HfO₂, Hf₀.₅Zr₀.₅O₂ and ZrO₂ on one electrode, beyond the usual shift between those films, 30% of the barriers differed by over 0.25 eV (14% of their mean), and the worst by 2.5 eV, which can reverse the change on switching. So such a difference may come from the face that was found, and not from the film or electrode."], "members": [{"member": "Al(111)", "note": "Its cell has 58 Å², with an electrode strained by up to 3%. It has doubts on a distorted electrode.", "r²SCAN+rVV10": 2.23, "PBEsol": 1.8, "LDA": 1.88, "RPBE": 1.9, "TASK": 2.96}, {"member": "Mo(110)", "note": "Its cell has 42 Å², with an electrode strained by up to 1%. It has doubts on the k-mesh.", "r²SCAN+rVV10": 2.28, "PBEsol": 1.86, "LDA": 1.95, "RPBE": 1.93, "TASK": 3.02}, {"member": "Pt(111)", "note": "Its cell has 25 Å², with an electrode strained by up to 3%. It has doubts on a distorted electrode.", "r²SCAN+rVV10": 3.48, "PBEsol": 2.97, "LDA": 3.09, "RPBE": 3.04, "TASK": 4.38}, {"member": "Ru(0001)", "note": "Its cell has 25 Å², with an electrode strained by up to 1%. It has doubts on the k-mesh.", "r²SCAN+rVV10": 3.04, "PBEsol": 2.53, "LDA": 2.63, "RPBE": 2.61, "TASK": 3.88}, {"member": "Ti-ended TiN(111)", "note": "Its cell has 8 Å², with an electrode strained by up to 4%. The film is reconstructed at the face that the polarisation points towards, which can move a barrier by several tenths of an eV. It has doubts on spin.", "r²SCAN+rVV10": 2.11, "PBEsol": 1.81, "LDA": 1.93, "RPBE": 1.85, "TASK": 2.72}, {"member": "W(110)", "note": "Its cell has 42 Å², with an electrode strained by up to 2%. It has doubts on the k-mesh.", "r²SCAN+rVV10": 2.09, "PBEsol": 1.67, "LDA": 1.76, "RPBE": 1.73, "TASK": 2.85}], "agreement": {"margin": 0.05, "all methods": {"on_each_member's_sign": {"agree": 6, "disagree": 0}, "on_each_pair's_order": {"agree": 11, "disagree": 1, "too_close_to_tell": 3}}, "PBEsol against r²SCAN+rVV10": {"on_each_member's_sign": {"agree": 6, "disagree": 0}, "on_each_pair's_order": {"agree": 11, "disagree": 0, "too_close_to_tell": 4}, "mean_difference": -0.432, "mean_absolute_difference_as_percent_of_the_mean_size": 17.0, "mean_absolute_difference_in_changes_between_members_as_percent_of_their_mean_size": 13.6}, "LDA against r²SCAN+rVV10": {"on_each_member's_sign": {"agree": 6, "disagree": 0}, "on_each_pair's_order": {"agree": 11, "disagree": 0, "too_close_to_tell": 4}, "mean_difference": -0.332, "mean_absolute_difference_as_percent_of_the_mean_size": 13.1, "mean_absolute_difference_in_changes_between_members_as_percent_of_their_mean_size": 13.8}, "RPBE against r²SCAN+rVV10": {"on_each_member's_sign": {"agree": 6, "disagree": 0}, "on_each_pair's_order": {"agree": 12, "disagree": 0, "too_close_to_tell": 3}, "mean_difference": -0.362, "mean_absolute_difference_as_percent_of_the_mean_size": 14.2, "mean_absolute_difference_in_changes_between_members_as_percent_of_their_mean_size": 12.4}, "TASK against r²SCAN+rVV10": {"on_each_member's_sign": {"agree": 6, "disagree": 0}, "on_each_pair's_order": {"agree": 13, "disagree": 0, "too_close_to_tell": 2}, "mean_difference": 0.763, "mean_absolute_difference_as_percent_of_the_mean_size": 30.1, "mean_absolute_difference_in_changes_between_members_as_percent_of_their_mean_size": 18.4}}}, {"quantity": "the upward polarisation in the film's middle, as a share of the bulk's at the same strain, after relaxing from the upward state", "methods_and_checks": ["Each is a shorted, periodic stack at 0 K, relaxed in r²SCAN+rVV10 in VASP from one domain, with interfaces that the learned potential PET-MAD proposed. The other methods are single points on that structure. The electrodes are strained onto the film, by amounts and in cells that can differ between members. An alloy is one ordered arrangement. A stack with an electrode of pure Fe, Co or Ni has collinear spin, and any other has no spin, even if it's magnetic. The barriers' changes on switching also miss our mark. Eight are a mean of 0.7 eV (130%) from measured ones, which is worse than guessing no change. SrRuO₃'s screening length on BaTiO₃ is 2.1 and 3.4 times two measured ones. An electrode twice as thick moved two stacks' changes by 0.05 eV (14 and 10%). Faces of nearly the same energy can have very different barriers, and the search can miss a lower one. Between HfO₂, Hf₀.₅Zr₀.₅O₂ and ZrO₂ on one electrode, beyond the usual shift between those films, 30% of the barriers differed by over 0.25 eV (14% of their mean), and the worst by 2.5 eV, which can reverse the change on switching. So such a difference may come from the face that was found, and not from the film or electrode."], "members": [{"member": "Al(111)", "note": "Its cell has 58 Å², with an electrode strained by up to 3%. It has doubts on a distorted electrode.", "r²SCAN+rVV10": 1.0}, {"member": "Mo(110)", "note": "Its cell has 42 Å², with an electrode strained by up to 1%. It has doubts on the k-mesh.", "r²SCAN+rVV10": 1.01}, {"member": "Pt(111)", "note": "Its cell has 25 Å², with an electrode strained by up to 3%. It has doubts on a distorted electrode.", "r²SCAN+rVV10": 1.0}, {"member": "Ru(0001)", "note": "Its cell has 25 Å², with an electrode strained by up to 1%. It has doubts on the k-mesh.", "r²SCAN+rVV10": 1.0}, {"member": "Ti-ended TiN(111)", "note": "Its cell has 8 Å², with an electrode strained by up to 4%. The film is reconstructed at the face that the polarisation points towards, which can move a barrier by several tenths of an eV. It has doubts on spin.", "r²SCAN+rVV10": 1.0}, {"member": "W(110)", "note": "Its cell has 42 Å², with an electrode strained by up to 2%. It has doubts on the k-mesh.", "r²SCAN+rVV10": 1.01}]}, {"quantity": "the top electrode's electron barrier with the polarisation pointing away from it, less that with it pointing towards it, in eV", "methods_and_checks": ["Each is a shorted, periodic stack at 0 K, relaxed in r²SCAN+rVV10 in VASP from one domain, with interfaces that the learned potential PET-MAD proposed. The other methods are single points on that structure. The electrodes are strained onto the film, by amounts and in cells that can differ between members. An alloy is one ordered arrangement. A stack with an electrode of pure Fe, Co or Ni has collinear spin, and any other has no spin, even if it's magnetic. A barrier is the distance from the Fermi level to the film's band edge, extrapolated to its outermost cations along the straight line of the electrostatic potential at its middle's atoms, whose slope is the field. In a polar (001) fluorite that line is fitted with a tail from each face, which falls to 31% a plane, so its field is the one that the middle would have without the faces' distortions. A cubic electrode on a perovskite starts from one registry in both polarities, and otherwise each polarity has its own lowest interfaces. A change in their bonding can outweigh the imperfect screening, and reverse the sign. The barriers' changes on switching also miss our mark. Eight are a mean of 0.7 eV (130%) from measured ones, which is worse than guessing no change. SrRuO₃'s screening length on BaTiO₃ is 2.1 and 3.4 times two measured ones. An electrode twice as thick moved two stacks' changes by 0.05 eV (14 and 10%). Faces of nearly the same energy can have very different barriers, and the search can miss a lower one. Between HfO₂, Hf₀.₅Zr₀.₅O₂ and ZrO₂ on one electrode, beyond the usual shift between those films, 30% of the barriers differed by over 0.25 eV (14% of their mean), and the worst by 2.5 eV, which can reverse the change on switching. So such a difference may come from the face that was found, and not from the film or electrode."], "members": [{"member": "Al(111)", "note": "Its cell has 58 Å², with an electrode strained by up to 3%. It has doubts on a distorted electrode.", "r²SCAN+rVV10": -0.11, "PBEsol": -0.1, "LDA": -0.08, "RPBE": -0.1, "TASK": -0.17}, {"member": "Mo(110)", "note": "Its cell has 42 Å², with an electrode strained by up to 1%. It has doubts on the k-mesh.", "r²SCAN+rVV10": -0.65, "PBEsol": -0.59, "LDA": -0.58, "RPBE": -0.61, "TASK": -0.69}, {"member": "Pt(111)", "note": "Its cell has 25 Å², with an electrode strained by up to 3%. It has doubts on a distorted electrode.", "r²SCAN+rVV10": 0.06, "PBEsol": 0.06, "LDA": 0.1, "RPBE": 0.06, "TASK": 0.06}, {"member": "Ru(0001)", "note": "Its cell has 25 Å², with an electrode strained by up to 1%. It has doubts on the k-mesh.", "r²SCAN+rVV10": -0.17, "PBEsol": -0.19, "LDA": -0.18, "RPBE": -0.19, "TASK": -0.14}, {"member": "Ti-ended TiN(111)", "note": "Its cell has 8 Å², with an electrode strained by up to 4%. The film is reconstructed at the face that the polarisation points towards, which can move a barrier by several tenths of an eV. It has doubts on spin.", "r²SCAN+rVV10": -0.38, "PBEsol": -0.27, "LDA": -0.25, "RPBE": -0.33, "TASK": -0.53}, {"member": "W(110)", "note": "Its cell has 42 Å², with an electrode strained by up to 2%. It has doubts on the k-mesh.", "r²SCAN+rVV10": -0.87, "PBEsol": -0.81, "LDA": -0.8, "RPBE": -0.85, "TASK": -0.91}], "agreement": {"margin": 0.05, "all methods": {"on_each_member's_sign": {"agree": 6, "disagree": 0}, "on_each_pair's_order": {"agree": 14, "disagree": 0, "too_close_to_tell": 1}}, "PBEsol against r²SCAN+rVV10": {"on_each_member's_sign": {"agree": 6, "disagree": 0}, "on_each_pair's_order": {"agree": 15, "disagree": 0}, "mean_difference": 0.0367, "mean_absolute_difference_as_percent_of_the_mean_size": 11.6, "mean_absolute_difference_in_changes_between_members_as_percent_of_their_mean_size": 13.6}, "LDA against r²SCAN+rVV10": {"on_each_member's_sign": {"agree": 6, "disagree": 0}, "on_each_pair's_order": {"agree": 15, "disagree": 0}, "mean_difference": 0.055, "mean_absolute_difference_as_percent_of_the_mean_size": 15.6, "mean_absolute_difference_in_changes_between_members_as_percent_of_their_mean_size": 13.1}, "RPBE against r²SCAN+rVV10": {"on_each_member's_sign": {"agree": 6, "disagree": 0}, "on_each_pair's_order": {"agree": 15, "disagree": 0}, "mean_difference": 0.0167, "mean_absolute_difference_as_percent_of_the_mean_size": 6.2, "mean_absolute_difference_in_changes_between_members_as_percent_of_their_mean_size": 7.4}, "TASK against r²SCAN+rVV10": {"on_each_member's_sign": {"agree": 6, "disagree": 0}, "on_each_pair's_order": {"agree": 14, "disagree": 0, "too_close_to_tell": 1}, "mean_difference": -0.0433, "mean_absolute_difference_as_percent_of_the_mean_size": 14.3, "mean_absolute_difference_in_changes_between_members_as_percent_of_their_mean_size": 16.7}}}, {"quantity": "the top electrode's effective screening length, in Å", "methods_and_checks": ["Each is a shorted, periodic stack at 0 K, relaxed in r²SCAN+rVV10 in VASP from one domain, with interfaces that the learned potential PET-MAD proposed. The other methods are single points on that structure. The electrodes are strained onto the film, by amounts and in cells that can differ between members. An alloy is one ordered arrangement. A stack with an electrode of pure Fe, Co or Ni has collinear spin, and any other has no spin, even if it's magnetic. A barrier is the distance from the Fermi level to the film's band edge, extrapolated to its outermost cations along the straight line of the electrostatic potential at its middle's atoms, whose slope is the field. In a polar (001) fluorite that line is fitted with a tail from each face, which falls to 31% a plane, so its field is the one that the middle would have without the faces' distortions. The effective screening length is ε₀ times the barrier's change on switching, over the displacement field's. A cubic electrode on a perovskite starts from one registry in both polarities, and otherwise each polarity has its own lowest interfaces. A change in their bonding can outweigh the imperfect screening, and reverse the sign. The barriers' changes on switching also miss our mark. Eight are a mean of 0.7 eV (130%) from measured ones, which is worse than guessing no change. SrRuO₃'s screening length on BaTiO₃ is 2.1 and 3.4 times two measured ones. An electrode twice as thick moved two stacks' changes by 0.05 eV (14 and 10%). Faces of nearly the same energy can have very different barriers, and the search can miss a lower one. Between HfO₂, Hf₀.₅Zr₀.₅O₂ and ZrO₂ on one electrode, beyond the usual shift between those films, 30% of the barriers differed by over 0.25 eV (14% of their mean), and the worst by 2.5 eV, which can reverse the change on switching. So such a difference may come from the face that was found, and not from the film or electrode."], "members": [{"member": "Al(111)", "note": "Its cell has 58 Å², with an electrode strained by up to 3%. It has doubts on a distorted electrode.", "r²SCAN+rVV10": -0.004}, {"member": "Mo(110)", "note": "Its cell has 42 Å², with an electrode strained by up to 1%. It has doubts on the k-mesh.", "r²SCAN+rVV10": -0.021}, {"member": "Pt(111)", "note": "Its cell has 25 Å², with an electrode strained by up to 3%. It has doubts on a distorted electrode.", "r²SCAN+rVV10": 0.002}, {"member": "Ru(0001)", "note": "Its cell has 25 Å², with an electrode strained by up to 1%. It has doubts on the k-mesh.", "r²SCAN+rVV10": -0.005}, {"member": "Ti-ended TiN(111)", "note": "Its cell has 8 Å², with an electrode strained by up to 4%. The film is reconstructed at the face that the polarisation points towards, which can move a barrier by several tenths of an eV. It has doubts on spin.", "r²SCAN+rVV10": -0.012}, {"member": "W(110)", "note": "Its cell has 42 Å², with an electrode strained by up to 2%. It has doubts on the k-mesh.", "r²SCAN+rVV10": -0.028}]}, {"quantity": "the field along the polarisation, in MV/cm", "methods_and_checks": ["Each is a shorted, periodic stack at 0 K, relaxed in r²SCAN+rVV10 in VASP from one domain, with interfaces that the learned potential PET-MAD proposed. The other methods are single points on that structure. The electrodes are strained onto the film, by amounts and in cells that can differ between members. An alloy is one ordered arrangement. A stack with an electrode of pure Fe, Co or Ni has collinear spin, and any other has no spin, even if it's magnetic. A barrier is the distance from the Fermi level to the film's band edge, extrapolated to its outermost cations along the straight line of the electrostatic potential at its middle's atoms, whose slope is the field. In a polar (001) fluorite that line is fitted with a tail from each face, which falls to 31% a plane, so its field is the one that the middle would have without the faces' distortions. A cubic electrode on a perovskite starts from one registry in both polarities, and otherwise each polarity has its own lowest interfaces. A change in their bonding can outweigh the imperfect screening, and reverse the sign. The barriers' changes on switching also miss our mark. Eight are a mean of 0.7 eV (130%) from measured ones, which is worse than guessing no change. SrRuO₃'s screening length on BaTiO₃ is 2.1 and 3.4 times two measured ones. An electrode twice as thick moved two stacks' changes by 0.05 eV (14 and 10%). Faces of nearly the same energy can have very different barriers, and the search can miss a lower one. Between HfO₂, Hf₀.₅Zr₀.₅O₂ and ZrO₂ on one electrode, beyond the usual shift between those films, 30% of the barriers differed by over 0.25 eV (14% of their mean), and the worst by 2.5 eV, which can reverse the change on switching. So such a difference may come from the face that was found, and not from the film or electrode."], "members": [{"member": "Al(111)", "note": "Its cell has 58 Å², with an electrode strained by up to 3%. It has doubts on a distorted electrode.", "r²SCAN+rVV10": 0.41, "PBEsol": 0.35, "LDA": 0.3, "RPBE": 0.36, "TASK": 0.63}, {"member": "Mo(110)", "note": "Its cell has 42 Å², with an electrode strained by up to 1%. It has doubts on the k-mesh.", "r²SCAN+rVV10": 2.37, "PBEsol": 2.15, "LDA": 2.13, "RPBE": 2.24, "TASK": 2.53}, {"member": "Pt(111)", "note": "Its cell has 25 Å², with an electrode strained by up to 3%. It has doubts on a distorted electrode.", "r²SCAN+rVV10": -0.23, "PBEsol": -0.24, "LDA": -0.35, "RPBE": -0.22, "TASK": -0.2}, {"member": "Ru(0001)", "note": "Its cell has 25 Å², with an electrode strained by up to 1%. It has doubts on the k-mesh.", "r²SCAN+rVV10": 0.61, "PBEsol": 0.69, "LDA": 0.64, "RPBE": 0.69, "TASK": 0.52}, {"member": "Ti-ended TiN(111)", "note": "Its cell has 8 Å², with an electrode strained by up to 4%. The film is reconstructed at the face that the polarisation points towards, which can move a barrier by several tenths of an eV. It has doubts on spin.", "r²SCAN+rVV10": 1.37, "PBEsol": 0.99, "LDA": 0.92, "RPBE": 1.19, "TASK": 1.95}, {"member": "W(110)", "note": "Its cell has 42 Å², with an electrode strained by up to 2%. It has doubts on the k-mesh.", "r²SCAN+rVV10": 3.19, "PBEsol": 2.95, "LDA": 2.93, "RPBE": 3.09, "TASK": 3.31}], "agreement": {"margin": 0.3, "all methods": {"on_each_member's_sign": {"agree": 4, "disagree": 0, "too_close_to_tell": 2}, "on_each_pair's_order": {"agree": 13, "disagree": 0, "too_close_to_tell": 2}}, "PBEsol against r²SCAN+rVV10": {"on_each_member's_sign": {"agree": 5, "disagree": 0, "too_close_to_tell": 1}, "on_each_pair's_order": {"agree": 13, "disagree": 0, "too_close_to_tell": 2}, "mean_difference": -0.138, "mean_absolute_difference_as_percent_of_the_mean_size": 12.1, "mean_absolute_difference_in_changes_between_members_as_percent_of_their_mean_size": 13.3}, "LDA against r²SCAN+rVV10": {"on_each_member's_sign": {"agree": 4, "disagree": 0, "too_close_to_tell": 2}, "on_each_pair's_order": {"agree": 13, "disagree": 0, "too_close_to_tell": 2}, "mean_difference": -0.192, "mean_absolute_difference_as_percent_of_the_mean_size": 14.8, "mean_absolute_difference_in_changes_between_members_as_percent_of_their_mean_size": 12.5}, "RPBE against r²SCAN+rVV10": {"on_each_member's_sign": {"agree": 5, "disagree": 0, "too_close_to_tell": 1}, "on_each_pair's_order": {"agree": 14, "disagree": 0, "too_close_to_tell": 1}, "mean_difference": -0.0617, "mean_absolute_difference_as_percent_of_the_mean_size": 6.7, "mean_absolute_difference_in_changes_between_members_as_percent_of_their_mean_size": 7.5}, "TASK against r²SCAN+rVV10": {"on_each_member's_sign": {"agree": 5, "disagree": 0, "too_close_to_tell": 1}, "on_each_pair's_order": {"agree": 14, "disagree": 0, "too_close_to_tell": 1}, "mean_difference": 0.17, "mean_absolute_difference_as_percent_of_the_mean_size": 14.7, "mean_absolute_difference_in_changes_between_members_as_percent_of_their_mean_size": 16.7}}}]}